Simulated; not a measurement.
{"formula": "Ba3ScBi3", "space_group": "Cmce", "property": "relaxed structure and formation energy", "method": {"name": "r²SCAN+rVV10", "program": "our DFT code"}, "notes": ["A learned potential took the relaxation's first steps, and DFT finished it. No distortion of lower symmetry was looked for, except any that an order of spins or orbitals brings, so the crystal may be unstable against one.", "The values with spin–orbit coupling rest on a further run, with no atom moved. All the others leave it out. In our tests on six compounds, our DFT code and VASP differed by 0.01 eV per atom on average in the coupling's effect on the formation energy.", "The hull is built from a list of measured and predicted phases of these elements, in the same method. Most of those were relaxed by a learned potential and then loosely by DFT, which in a few left the potential's cell as it was.", "In our tests the cohesive energies of 22 transition metals missed by 0.4 eV per atom on average, and a compound carries its elements' errors in proportion.", "Without spin–orbit coupling, which lowers free atoms of Tl, Pb, Bi and Po, the cohesive energy is too high.", "A label such as Ba1 counts that element's sites, in the structure's order.", "The formation energy is relative to bcc Ba, hcp Sc (ferromagnetic in r²SCAN+rVV10, unlike the real metal; the moments lower that metal by about 40 meV per Sc atom) and rhombohedral Bi.", "Its band edges weren't searched for again with spin–orbit coupling, so its gap with that may be too wide. Its two gaps alone don't show whether spin–orbit coupling has inverted the bands.", "Without spin–orbit coupling, the gap in r²SCAN+rVV10 of a compound of Pb, Bi or Po can be far wider than the real one, as it is in PbTe and Bi₂Te₃.", "With spin–orbit coupling a gap in r²SCAN+rVV10 is usually too narrow, unless the bands are inverted, so it needn't be nearer the real one than the gap without."], "structure": {"cell": {"a": 21.758, "b": 7.482, "c": 14.494}, "sites": [["Ba", "8f", 0, 0.1761, 0.1554], ["Ba", "16g", 0.177, 0.186, 0.8675], ["Sc", "8d", 0.4152, 0, 0], ["Bi", "8f", 0, 0.2226, 0.3973], ["Bi", "16g", 0.1604, 0.2053, 0.6221]], "relaxed_in": "r²SCAN+rVV10", "before_relaxation": {"source": "a calculated one from the Alexandria database", "space_group": "Cmce", "cell": {"a": 22, "b": 7.582, "c": 14.651}, "sites": [["Ba", "8f", 0, 0.1758, 0.155], ["Ba", "16g", 0.1772, 0.186, 0.8673], ["Sc", "8d", 0.4154, 0, 0], ["Bi", "8f", 0, 0.2225, 0.3973], ["Bi", "16g", 0.1601, 0.2049, 0.6217]]}}, "values": {"formation_energy_eV_per_atom": -1.105, "energy_above_hull_meV_per_atom": 8, "cohesive_energy_eV_per_atom": 3.75, "band_gap_eV": 0.93, "gap_is_direct": true, "least_direct_gap_eV": 0.93, "density_g_per_cm3": 6.1, "volume_Å3_per_atom": 42.13, "magnetic_order": "none", "formation_energy_with_spin_orbit_eV_per_atom": -1.087, "band_gap_with_spin_orbit_eV": 0.63, "least_direct_gap_with_spin_orbit_eV": 0.63, "dimensions_of_bonding": 3, "is_polar": false, "nearest_neighbours_Å": {"Sc–Bi": 2.86, "Ba–Bi": 3.48}, "neighbours": {"Ba1": "6 Bi at 3.48 to 4.16 Å and 2 Sc at 3.79 Å", "Ba2": "6 Bi at 3.55 to 3.93 Å and 1 Sc at 3.64 Å", "Sc": "4 Bi (2 at 2.86 and 2 at 2.90 Å), 4 Ba (2 at 3.64 and 2 at 3.79 Å) and 1 Sc at 3.69 Å", "Bi1": "2 Sc at 2.90 Å (79° apart) and 6 Ba at 3.48 to 4.16 Å", "Bi2": "1 Sc at 2.86 Å and 6 Ba at 3.55 to 3.91 Å"}, "lowest_mixture_of_other_formulas": [{"formula": "Ba4Bi3", "space_group": "Pbam", "share_of_atoms": 0.75, "formation_energy_eV_per_atom": -1.189, "structure_is_by_analogy": true}, {"formula": "Sc5Bi3", "space_group": "Pnma", "share_of_atoms": 0.143, "formation_energy_eV_per_atom": -0.734, "structure_is_from": "the Materials Project"}, {"formula": "ScBi", "space_group": "P6_3/mmc", "share_of_atoms": 0.107, "formation_energy_eV_per_atom": -0.864, "structure_is_from": "our own calculations"}], "energy_above_that_mixture_meV_per_atom": -16}, "notes_on_the_results": {"notes": ["The crystal lies 8 meV per atom above another structure of this formula, one built by analogy with a form of Ba₃ScSb₃, in space group P2_1/c. That structure has a formation energy of −1.113 eV per atom and 42.3 Å³ per atom, and is listed with 28 atoms in its primitive cell. On its own mesh of k-points, that structure's gap is 1.3 eV in r²SCAN+rVV10.", "The Ba₄Bi₃ in the mixture lies 22 meV per atom below a measured form, which is in space group I-43d (COD 4344123).", "The relaxed crystal is itself among the listed phases, one from Alexandria.", "No moments survive from a start with parallel spins.", "The band gap is direct, at the zone-boundary point k = (1, 0, 0). Here k is in the reciprocal axes of the conventional cell."], "on_the_method": {"known_error": "On compounds with a large volume per atom in our tests, it missed measured formation enthalpies by 0.06 eV per atom and volumes by 1.7% on average. Its competing phases and elements may have used any of our builds. Put on one zero, their energies agreed within 0.13 meV per atom in nine of ten, but about one magnetic run in fifty ended in another state."}}, "run_times": {"relaxation_and_ground_state": ["The learned potential PET-MAD, first guess at the structure, which DFT may not use (28 atoms): 13 s on 4 vCPUs (Intel Xeon).", "Our DFT code, r²SCAN+rVV10 single point, 3 runs (28 atoms): from 34 s (12 k-points) to 61 s (48 k-points) on 4 vCPUs (Intel Xeon), summing to 2.2 min.", "Our DFT code, r²SCAN+rVV10 relaxation (28 atoms, 16 k-points, 5 steps): 36 s on 4 vCPUs (AMD EPYC 9R45).", "Our DFT code, r²SCAN+rVV10 relaxation (28 atoms, 45 k-points, 2 steps): 17 s on 16 vCPUs (AMD EPYC).", "Our DFT code, r²SCAN+rVV10 single point with band energies (28 atoms, 24 k-points, bands at 29 k-points): 4 s on one H100 GPU.", "Our DFT code, r²SCAN+rVV10 single point with band energies (28 atoms, 24 k-points, bands at 4 k-points): 32 s on 4 vCPUs (Intel Xeon 6975P-C).", "Our DFT code, r²SCAN+rVV10+SOC single point with band energies (28 atoms, 12 k-points, bands at 9 k-points): 48 s on 16 vCPUs (AMD EPYC).", "Together these used 31 vCPU-minutes and 4 s of an H100."]}}